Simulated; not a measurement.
{"formula": "Ti3Zn", "space_group": "Pmmn", "property": "magnetic ground state among collinear orders", "method": {"name": "r²SCAN", "program": "dft", "known_error": "On metals with no moment on V to Ni or in an f shell in our tests, it told rightly whether a magnet has a net moment or is an antiferromagnet in 4 of 7, gave moments to 7 of 18 that have no magnetic order, and made weak magnets' moments several times too large. Its competing phases and elements may have used any of our builds. Put on one zero, their energies agreed within 0.13 meV per atom in nine of ten, but about one magnetic run in fifty ended in another state."}, "notes": ["The moments are spins alone, and a site's is that within a sphere whose radius is about 0.4 of its atom's shortest bond.", "A label such as Ti2 counts that element's sites, in the structure's order."], "caution": "Some of these results are doubtful; see the notes after them.", "structure": {"origin_choice": 2, "cell": {"a": 4.67, "b": 5.528, "c": 5.022}, "sites": [["Ti", "2a", 0.25, 0.25, 0.1364], ["Ti", "4e", 0.25, 0.0029, 0.6517], ["Zn", "2b", 0.25, 0.75, 0.1617]], "relaxed_in": "r²SCAN", "starting_structure": "a calculated one from the Open Quantum Materials Database"}, "values": {"magnetic_order": "antiferromagnetic", "kind_of_order_is_decided_in_this_method": true, "net_moment_μB_per_formula_unit": 0.0, "site_moments_μB": {"Ti2": [0.39, -0.39]}, "list_of_orders": [{"order": "spins opposed in none of the Ti2–Ti2 pairs at 2.71 Å, none at 2.78 Å, all of the Ti1–Ti2 pairs at 2.81 Å, none of the Ti1–Ti1 pairs at 3.87 Å, none at 5.05 Å and none at 5.50 Å", "energy_meV_per_magnetic_atom": 0}, {"order": "the ground state's order (spins opposed in all of the Ti2–Ti2 pairs at 2.71 Å and 1/3 at 2.78 Å)", "energy_meV_per_magnetic_atom": 0.5}, {"order": "spins opposed in none of the Ti2–Ti2 pairs at 2.71 Å, 2/3 at 2.78 Å, all of the Ti1–Ti2 pairs at 2.81 Å, half of the Ti1–Ti1 pairs at 3.87 Å, none at 5.05 Å and all at 5.50 Å", "energy_meV_per_magnetic_atom": 0.7}]}, "ground_state": {"method": "r²SCAN", "program": "dft", "energy_above_hull_meV_per_atom": 34}, "notes_on_the_results": {"notes": ["By their coarse meshes of k-points, the list's energies can be several meV off.", "Another structure of this formula, one built by analogy with a form of Ti₃Hg, in space group Pm-3n, lies 24 meV per atom below the crystal.", "Spins are opposed in all of the Ti2–Ti2 pairs at 2.73 Å and in 1/3 at 2.79 Å. The spins form alternating (010) layers, 2.8 Å apart. DFT often gives a metal weak moments that the real one lacks, so this one's may not be real.", "This is the lowest state found from 27 collinear starts. The list's distances and energies, per magnetic atom, are from rougher runs with fewer k-points, on the structure relaxed from parallel spins. With the two compared states relaxed and with the full k-points, this state lies 0.3 meV per magnetic atom below the state that parallel spins led to. The order that is lowest in the list ends 0.3 meV per magnetic atom above this one. Some spins of a parallel start turned over by themselves, so there is no relaxed parallel state to compare with. The list leaves out further states, from +0.8 up. The atoms that count as magnetic here are 2/3 of the Ti."]}}